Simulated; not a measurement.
{"material": "amorphous SiO₂/largely crystalline HfO₂ with an oxide layer of 75% Sr and 25% Al", "family": "dipole layers between amorphous silica and largely crystalline hafnia", "design": {"dopant": "Al", "codopant": "Sr", "share": 75}, "added_cations_1e14_per_cm2": {"Al": 1.81, "Sr": 5.44}, "method": "Learned potentials made this structure. NEP89 quenched the two films, and PET-MAD relaxed them, and then, with every mass set to 25 u, melted the middle of the stack at 5000 K, held it at 3200 K for 4.5 ps, cooled it to 1400 K in 9 ps and then to 100 K, and relaxed it. r²SCAN at 500 eV (PAW, Γ point, dipole correction) then relaxed it for up to 12 steps, towards 0.12 eV/Å. Atoms tagged 0 stayed where the potentials put them, and those tagged 2 moved as one body. The undoped stacks' and crystalline oxides' values were calculated beforehand in the DFT code, with the same PAW files. A threshold shift is the vacuum step of a blank, which is the same stack with a layer of HfO₂, less this stack's.", "check_against_measurements": "This method missed its check: for six elements, differences between mean shifts were 0.32 V off, where 0.25 was allowed and predicting no change gives 0.44. That supports a large change's direction, and not its size. The other quantities are unchecked. Measured with Al alone, in other stacks: +40 mV for each 10¹⁴/cm² (Suarez-Segovia et al., IEEE Electron Device Letters), and +0.12 V for 0.56 nm of its oxide (Zheng et al., IEEE Transactions on Electron Devices, 2022). Measured with Sr alone, in other stacks: the most negative of five caps of unknown dose (Kirsch et al., Applied Physics Letters, 2008), whose shifts were 0.25 to 0.6 V in size (Sivasubramani et al., VLSI Symposium 2007).", "limits": "There is no silicon channel, gate metal or fixed charge, and the layer was put at the interface by hand. The potentials have no explicit long-range electrostatics. PET-MAD's energies favour large dipoles more than r²SCAN's do, so it probably exaggerates differences between layers. The slab's free faces can set its gap. The melt's height is fixed by an assumed volume for each oxide, which the added thickness mostly repeats.", "note": "This is one small glass. Its step scatters from glass to glass by 0.6 to 1.2 V, depending on the layer, so only the mean of many is a prediction. A state's shares are as the DFT code divides it among the atoms, and another division would give other shares.", "zero_of_the_shifts": "The blank only adds HfO₂ to HfO₂, which should shift nothing, yet its vacuum step lies 0.26 ± 0.05 V from that of the stack with no layer, for an unknown cause. So the zero of these shifts is unsure by about that much, and those from the blank were mostly more negative than the measured ones.", "threshold_shift_of_all_cells_V": {"mean": -0.864, "standard_error": 0.083, "cells": 128, "mean_from_the_stack_with_no_layer": -0.599}, "r2SCAN": {"vacuum_step_hafnia_less_silica_eV": -0.592, "slab_gap_eV": 4.116, "highest_filled_state_shares": {"O": 0.96, "Si": 0.0, "Hf": 0.04, "Sr": 0.0, "Al": 0.0}, "lowest_empty_state_shares": {"O": 0.68, "Si": 0.14, "Hf": 0.04, "Sr": 0.11, "Al": 0.04}, "threshold_shift_V": -1.0, "largest_force_left_eV_per_angstrom": 0.094, "dopants": {"Al": {"effective_coordination_number": 3.65, "oxygen_bond_angstrom": 1.764, "share_of_its_oxygens_on_Si": 0.5, "share_of_its_oxygens_on_Hf": 0.38}, "Sr": {"effective_coordination_number": 5.18, "oxygen_bond_angstrom": 2.541, "share_of_its_oxygens_on_Si": 0.27, "share_of_its_oxygens_on_Hf": 0.77}}, "Si_O_Si_bridges": 45, "oxygens_on_one_Si": 6, "O_O_bonds": 0}, "structure_from_the_learned_potentials": {"cell_angstrom": [10.5, 10.5, 29.0], "elements": "O O O Si O Si O Si O O O Si Si O Si O Si O O Si O O O Si Si O O O Si Si O Si O Si O Si O Si O Si O O Si O Si O O O O Si O O O O O O O O O O Si O Si O Si O O O O O Si O O O O O Hf O Hf Hf Hf Hf O O O O Hf O O Hf O O Hf O O Hf O O Hf O O O Hf O O O O Hf O Hf Hf O O O Hf O Hf O Hf O Hf O O Hf O O O O O O O O O O Hf Hf O Hf O Hf O O Hf O Sr O O Al Sr O Sr O Sr O Al Sr O Sr O O O", "tags": "00010110010111000001011011011100011010101001101101001010110000110101000111112111221121212222221222112111212122122211121211122221211211212212211211111111111111111", "positions_angstrom": [[5.747, 2.725, 7.81], [1.735, 3.892, 5.841], [0.318, 4.396, 7.987], [6.134, 3.176, 9.325], [6.294, 5.914, 7.67], [3.384, 3.518, 10.753], [3.016, 4.322, 12.206], [0.259, 4.372, 6.36], [9.318, 0.576, 5.579], [10.075, 7.299, 11.958], [5.131, 6.697, 5.574], [9.785, 8.668, 11.192], [0.91, 4.931, 9.396], [3.363, 1.98, 11.051], [8.843, 1.992, 6.239], [10.344, 5.91, 5.957], [7.461, 5.685, 8.772], [9.013, 8.357, 6.219], [1.593, 8.544, 7.943], [6.801, 8.922, 11.102], [6.5, 4.325, 5.619], [5.69, 8.9, 9.95], [0.524, 1.431, 12.802], [5.953, 2.95, 6.22], [1.648, 8.044, 9.445], [6.744, 7.709, 12.241], [3.918, 0.04, 8.806], [10.251, 4.917, 10.566], [9.989, 5.67, 11.976], [4.279, 8.972, 9.144], [9.634, 3.344, 5.75], [9.035, 6.769, 6.421], [1.346, 0.962, 8.612], [2.102, 4.716, 13.509], [2.188, 4.061, 9.786], [6.416, 5.857, 6.04], [0.503, 8.888, 10.202], [2.049, 9.017, 6.461], [6.59, 1.927, 10.286], [10.226, 0.905, 8.642], [7.111, 6.3, 10.238], [4.352, 7.884, 7.912], [3.193, 3.701, 6.569], [1.375, 6.477, 9.412], [7.004, 6.076, 11.868], [0.735, 9.336, 5.603], [3.085, 8.403, 10.107], [8.439, 5.474, 12.403], [9.304, 1.963, 7.808], [6.858, 1.455, 11.811], [8.743, 6.346, 7.994], [9.842, 10.011, 7.916], [0.559, 5.173, 13.079], [4.4, 3.028, 5.656], [8.327, 8.854, 10.514], [3.531, 5.275, 7.05], [4.855, 3.927, 10.039], [5.923, 5.136, 12.549], [7.236, 1.981, 5.904], [2.794, 10.474, 6.568], [9.833, 9.723, 6.316], [7.792, 6.409, 5.466], [9.831, 1.028, 11.817], [8.425, 1.681, 12.228], [3.943, 6.858, 6.676], [9.881, 1.034, 10.221], [7.516, 4.09, 9.089], [1.822, 3.439, 14.512], [2.828, 7.73, 5.863], [3.059, 2.506, 7.691], [2.815, 0.906, 7.921], [6.628, 10.307, 11.973], [1.763, 3.308, 19.775], [9.304, 0.446, 19.16], [4.788, 5.208, 16.849], [9.492, 5.542, 18.946], [0.498, 5.702, 23.104], [0.22, 1.878, 17.289], [7.585, 5.616, 19.635], [0.424, 1.874, 19.295], [2.249, 8.367, 21.999], [7.497, 5.703, 23.104], [4.472, 3.282, 14.69], [1.622, 0.309, 19.326], [7.499, 6.955, 21.52], [5.606, 8.496, 19.869], [9.247, 8.366, 22.002], [9.636, 0.08, 14.966], [7.496, 4.231, 21.716], [5.745, 3.116, 22.006], [0.497, 9.482, 21.716], [9.246, 4.555, 23.531], [7.499, 0.451, 23.11], [7.495, 1.705, 21.528], [0.89, 7.102, 18.342], [0.498, 0.45, 23.11], [5.752, 9.804, 23.532], [2.248, 4.553, 23.534], [9.357, 7.404, 17.734], [3.153, 5.429, 19.024], [7.5, 9.484, 21.713], [5.792, 2.754, 19.863], [1.126, 5.177, 18.866], [4.32, 8.162, 17.649], [5.742, 1.747, 23.482], [5.564, 5.724, 19.851], [2.246, 6.995, 23.472], [4.1, 7.214, 19.397], [5.747, 6.998, 23.474], [3.996, 5.703, 23.102], [3.218, 4.144, 16.052], [3.994, 4.23, 21.714], [9.245, 9.802, 23.534], [9.249, 1.745, 23.482], [6.224, 8.98, 17.72], [0.126, 9.192, 17.408], [9.46, 0.31, 16.965], [2.245, 1.743, 23.485], [0.677, 9.017, 19.319], [5.745, 4.557, 23.528], [4.859, 4.172, 18.71], [9.37, 8.249, 19.788], [7.291, 6.997, 18.193], [2.245, 3.113, 22.009], [0.497, 6.954, 21.519], [3.998, 6.956, 21.519], [2.25, 9.801, 23.529], [8.915, 6.119, 16.222], [9.25, 6.996, 23.476], [9.163, 2.977, 19.89], [2.491, 8.354, 19.947], [0.497, 1.703, 21.527], [3.941, 2.796, 17.462], [6.18, 7.183, 15.425], [9.245, 3.115, 22.008], [6.878, 5.632, 16.331], [3.994, 1.704, 21.527], [5.75, 8.367, 22.0], [1.392, 4.538, 17.054], [4.0, 0.45, 23.11], [4.002, 9.483, 21.716], [6.251, 0.293, 18.587], [7.629, 1.688, 19.244], [0.497, 4.23, 21.717], [9.962, 3.765, 15.743], [6.004, 2.21, 12.932], [6.928, 4.342, 18.147], [5.875, 3.821, 13.732], [5.875, 1.771, 16.189], [5.68, 9.885, 15.953], [7.492, 8.945, 14.564], [9.848, 9.87, 12.333], [4.007, 0.444, 19.508], [2.842, 5.747, 14.529], [0.503, 10.453, 13.903], [3.759, 8.058, 15.328], [8.154, 9.063, 16.958], [3.142, 1.566, 13.297], [2.091, 9.94, 14.195], [7.05, 4.091, 15.035], [8.011, 1.765, 17.237]]}, "structure_after_r2SCAN": {"cell_angstrom": [10.5, 10.5, 29.0], "elements": "O O O Si O Si O Si O O O Si Si O Si O Si O O Si O O O Si Si O O O Si Si O Si O Si O Si O Si O Si O O Si O Si O O O O Si O O O O O O O O O O Si O Si O Si O O O O O Si O O O O O Hf O Hf Hf Hf Hf O O O O Hf O O Hf O O Hf O O Hf O O Hf O O O Hf O O O O Hf O Hf Hf O O O Hf O Hf O Hf O Hf O O Hf O O O O O O O O O O Hf Hf O Hf O Hf O O Hf O Sr O O Al Sr O Sr O Sr O Al Sr O Sr O O O", "tags": "00010110010111000001011011011100011010101001101101001010110000110101000111112111221121212222221222112111212122122211121211122221211211212212211211111111111111111", "positions_angstrom": [[5.747, 2.725, 7.81], [1.735, 3.892, 5.841], [0.318, 4.396, 7.987], [6.127, 3.194, 9.318], [6.294, 5.914, 7.67], [3.386, 3.578, 10.704], [2.989, 4.419, 12.106], [0.259, 4.372, 6.36], [9.318, 0.576, 5.579], [9.998, 7.323, 11.837], [5.131, 6.697, 5.574], [9.766, 8.722, 11.119], [0.896, 4.946, 9.391], [3.382, 2.041, 11.001], [8.843, 1.992, 6.239], [10.344, 5.91, 5.957], [7.461, 5.685, 8.772], [9.013, 8.357, 6.219], [1.593, 8.544, 7.943], [6.821, 8.974, 11.04], [6.5, 4.325, 5.619], [5.693, 8.927, 9.912], [0.545, 1.46, 12.701], [5.953, 2.95, 6.22], [1.647, 8.059, 9.451], [6.776, 7.766, 12.171], [3.918, 0.04, 8.806], [10.215, 4.903, 10.526], [9.94, 5.7, 11.913], [4.275, 8.974, 9.137], [9.634, 3.344, 5.75], [9.035, 6.769, 6.421], [1.346, 0.962, 8.612], [2.076, 4.798, 13.411], [2.196, 4.094, 9.716], [6.416, 5.857, 6.04], [0.53, 8.95, 10.189], [2.049, 9.017, 6.461], [6.575, 1.938, 10.255], [10.226, 0.905, 8.642], [7.117, 6.339, 10.203], [4.352, 7.884, 7.912], [3.193, 3.701, 6.569], [1.328, 6.503, 9.424], [6.986, 6.127, 11.829], [0.735, 9.336, 5.603], [3.093, 8.393, 10.104], [8.401, 5.48, 12.36], [9.304, 1.963, 7.808], [6.853, 1.498, 11.785], [8.743, 6.346, 7.994], [9.842, 10.011, 7.916], [0.534, 5.257, 13.001], [4.4, 3.028, 5.656], [8.325, 8.928, 10.408], [3.531, 5.275, 7.05], [4.86, 3.979, 9.993], [5.862, 5.205, 12.446], [7.236, 1.981, 5.904], [2.794, 10.474, 6.568], [9.833, 9.723, 6.316], [7.792, 6.409, 5.466], [9.808, 1.058, 11.786], [8.417, 1.738, 12.196], [3.943, 6.858, 6.676], [9.843, 1.051, 10.193], [7.516, 4.09, 9.089], [1.8, 3.522, 14.401], [2.828, 7.73, 5.863], [3.059, 2.506, 7.691], [2.815, 0.906, 7.921], [6.644, 10.348, 11.923], [1.811, 3.453, 19.541], [9.298, 0.65, 18.928], [4.778, 5.336, 16.662], [9.482, 5.728, 18.716], [0.524, 5.876, 22.844], [0.285, 1.967, 17.041], [7.588, 5.789, 19.423], [0.47, 2.023, 19.049], [2.275, 8.54, 21.739], [7.523, 5.877, 22.844], [4.428, 3.389, 14.57], [1.64, 0.448, 19.071], [7.525, 7.129, 21.26], [5.622, 8.697, 19.599], [9.274, 8.54, 21.742], [9.615, 0.177, 14.788], [7.522, 4.405, 21.456], [5.771, 3.289, 21.746], [0.523, 9.655, 21.456], [9.272, 4.729, 23.271], [7.525, 0.624, 22.85], [7.522, 1.878, 21.268], [0.893, 7.257, 18.106], [0.524, 0.623, 22.85], [5.778, 9.977, 23.272], [2.274, 4.727, 23.274], [9.363, 7.565, 17.504], [3.13, 5.617, 18.781], [7.526, 9.658, 21.453], [5.813, 2.925, 19.635], [1.099, 5.34, 18.712], [4.36, 8.302, 17.391], [5.768, 1.921, 23.222], [5.568, 5.912, 19.61], [2.272, 7.169, 23.212], [4.11, 7.38, 19.14], [5.773, 7.172, 23.214], [4.022, 5.876, 22.842], [3.167, 4.266, 15.94], [4.02, 4.403, 21.454], [9.272, 9.975, 23.274], [9.275, 1.919, 23.222], [6.239, 9.153, 17.528], [0.124, 9.342, 17.181], [9.454, 0.461, 16.776], [2.271, 1.917, 23.225], [0.705, 9.153, 19.078], [5.771, 4.731, 23.268], [4.85, 4.341, 18.522], [9.37, 8.421, 19.536], [7.279, 7.153, 17.946], [2.271, 3.286, 21.749], [0.523, 7.128, 21.259], [4.024, 7.129, 21.259], [2.276, 9.974, 23.269], [8.891, 6.272, 15.997], [9.276, 7.17, 23.216], [9.216, 3.175, 19.623], [2.529, 8.526, 19.689], [0.523, 1.876, 21.267], [3.911, 2.933, 17.326], [6.174, 7.28, 15.146], [9.272, 3.288, 21.748], [6.859, 5.789, 16.141], [4.02, 1.878, 21.267], [5.776, 8.54, 21.74], [1.327, 4.662, 16.915], [4.026, 0.624, 22.85], [4.028, 9.656, 21.456], [6.28, 0.517, 18.3], [7.654, 1.933, 18.984], [0.524, 4.403, 21.457], [9.86, 3.882, 15.657], [5.998, 2.267, 12.887], [6.934, 4.483, 17.957], [5.836, 3.905, 13.639], [5.87, 1.891, 16.031], [5.699, 10.022, 15.721], [7.507, 9.08, 14.398], [9.81, 9.899, 12.276], [4.017, 0.62, 19.251], [2.811, 5.845, 14.406], [0.518, 10.495, 13.809], [3.782, 8.174, 15.087], [8.152, 9.224, 16.757], [3.128, 1.623, 13.254], [2.102, 9.982, 14.072], [7.035, 4.199, 14.894], [8.067, 1.996, 16.971]]}, "run_times": ["melt and quench of 2 cells with the learned potential PET-MAD, 64 runs (161 atoms): 2,512 to 5,317 s each on 4 vCPUs (AMD EPYC, Intel Xeon).", "r²SCAN relaxation, 128 runs (161 atoms): 124 to 1,238 s each on 16 vCPUs (AMD EPYC, Intel Xeon).", "HSE06 single point, 4 runs (161 atoms): 548 to 778 s each on 16 vCPUs (AMD EPYC, Intel Xeon)."]}